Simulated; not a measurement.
{"formula": "CsPaTeO6", "space_group": "Imma", "property": "band gap under pressure", "method": {"name": "r²SCAN, from cells of slightly less and more volume with the shape and atoms relaxed, at 0 K", "program": "dft", "known_error": "In our tests of r²SCAN on nine mostly stiff crystals without moments, the gap's dE/d ln V was on average 1.0 eV from the measured one and its dE/dP 7 meV per GPa, though a soft crystal's error per GPa can be many times that."}, "notes": ["The slopes leave out spin–orbit coupling, which can change them.", "The remaining notes are on the crystal's structure and ground state.", "Few compounds of Pa have been made, so a missing competing phase is likelier than usual.", "Where empty 5f levels set the gap, that in r²SCAN can be far narrower than a hybrid functional's, and we haven't tested it against measurement.", "With spin–orbit coupling a gap in r²SCAN is usually too narrow, so it needn't be nearer the real one than the gap without."], "structure": {"cell": {"a": 7.39, "b": 7.933, "c": 10.935}, "sites": [["Cs", "4e", 0, 0.25, 0.6149], ["Pa", "4a", 0, 0, 0], ["Te", "4c", 0.25, 0.25, 0.25], ["O", "4e", 0, 0.25, 0.3083], ["O", "4e", 0, 0.25, 0.9269], ["O", "16j", 0.2044, 0.0789, 0.1312]], "relaxed_in": "r²SCAN", "starting_structure": "a calculated one from the Alexandria database"}, "values": {"gap_slope_with_pressure_meV_per_GPa": 21.6, "gap_slope_with_log_volume_eV": -2.07, "least_direct_gap_slope_with_log_volume_eV": -2.07, "hydrostatic_bulk_modulus_GPa": 95.5}, "ground_state": {"method": "r²SCAN", "program": "dft", "energy_above_hull_meV_per_atom": 0, "band_gap_eV": 2.81, "band_gap_with_spin_orbit_eV": 2.71, "magnetic_order": "none"}, "notes_on_the_results": {"notes": ["With 2% less and more volume (steps of 0.02 in ln V), and the shape and atoms relaxed, the pressure changes by +1.96 and −1.86 GPa, which is a bulk modulus of 95.5 GPa. Each 1% of volume changes a by 0.26%, b by 0.39% and c by 0.35%.", "The r²SCAN gap changes by +38 meV when squeezed and by −45 meV when stretched, so dE/d ln V is −2.07 eV and dE/dP is 21.6 meV per GPa.", "The gap stays direct, so the least direct gap has nearly the same slope."]}, "run_times": {"this_property": ["r²SCAN relaxation in a fixed cell, 8 runs (18 atoms, 5×5×5 k-mesh): from 6 s (2 steps) to 30 s (1 step) on 16 vCPUs, summing to 2.5 min.", "r²SCAN single point with band energies, 3 runs (18 atoms, 3×3×3 k-mesh): from 7 s (bands at 38 k-points) to 14 s (bands at 39 k-points) on 16 vCPUs (Intel Xeon), summing to 29 s.", "Together these used 48 vCPU-minutes."]}}